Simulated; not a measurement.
{"series": "Selective deposition: Ru(C₆H₆)(chd) [(benzene)(1,3-cyclohexadiene)ruthenium], with no inhibitor, on two surfaces. The first is each member in turn, and the second is amorphous SiO₂ with 4.1 OH per nm²", "what_changes": "the first surface", "about": "These values are gathered from the members' own records, and the series may have further members that aren't given here. A pair of members is compared in the methods that have both. The methods disagree on it if two put it in opposite orders, each by more than any stated margin, and it's otherwise too close to tell if one is within that margin. Signs are counted likewise. A percentage is null where the mean size is within the margin. Agreement between methods doesn't show that they're right.", "quantities": [{"quantity": "the precursor's binding energy on the first clean surface less that on the second, in eV, which is negative where the first binds it more strongly", "methods_and_checks": ["Plane-wave PAW DFT, on periodic slabs. Learned potentials quenched any glass and proposed the poses and paths, and r²SCAN+rVV10 refined the lowest, so it gives the structures, bond lengths and charges. The other functionals' energies are single points on those structures, with hybrids only where the slab has a gap. A lower pose or path may exist, and only a few sorts of first reaction were searched. This method's transition states missed our check against measurements: r²SCAN+rVV10 put 18 of 19, mostly of small molecules on silicon and metals, lower against the gas than experiments do, and was off by 0.38 eV on average (76% of their mean size, or 3.7 decades in a rate at 250 °C), and rev-vdW-DF2 by 0.30 eV (59%). A second check judged r²SCAN+rVV10's mean errors by pass marks that we fixed beforehand. Its measurements are mostly of small molecules, and its desorptions mostly of weakly bound ones, near 200 K. The 55 free-energy barriers to desorption from metals were 22% off, mostly too high, which passes, but is no better than guessing one value for all (rev-vdW-DF2 was 30% off, mostly too low, and misses). Without Au and Ag r²SCAN+rVV10's error is 32%, which would miss. The 31 on bare oxides and graphite were 18% off, which passes (rev-vdW-DF2 was 29% off, and misses). The 20 prefactors of desorption were 1.5 decades off, mostly too high, which only just passes, but is no better than guessing one value for all. The 16 free-energy barriers to a first reaction on metals were 26% off, mostly too low, which misses (rev-vdW-DF2 was 26% off, mostly too low, and misses). The 14 free-energy barriers to a layer's decomposition on metals were 51% off, mostly too high, which misses, and is no better than guessing one value for all (rev-vdW-DF2 was 50% off, and misses). The worst was four times too high, in a perfect layer that left its fragments no free site, and 3 more layers gave no value. The 10 chances that a precursor reacts at a collision were 4.2 decades off, too high in 8, which misses, and is no better than guessing one value for all (rev-vdW-DF2 was 4.0 decades off, too high in 8, and misses). About half of those references are our estimates from the dose that saturates a face, whereas the calculation is for its best site. The 12 chances that H₂ or CH₄ reacts at a collision with a metal were 1.6 decades off, too high in 12, which passes (rev-vdW-DF2 was 1.0 decades off, too high in 10, and passes). The 43 full layers' densities were 27% off, which misses. On metals the outcome was right for 42 of 43 molecules that react on heating, and 18 of 27 that leave whole, which misses. Another 5 of its slowest cases hadn't ended. No rate was checked for a precursor of Mo, Ru or Hf, on a native oxide, or for any precursor on a layer. These are calculated steps on ideal slabs, and no forecast of whether or where a film grows, even where the methods agree. A rule that we built on such steps called 22 of 50 published cases of selective deposition rightly (44%), where always saying “no selectivity” gets 25."], "members": [{"member": "Cu₂O(100) with 5.6 bridging OH per nm² (a model of copper's native oxide)", "note": "Its binding on oxidised Cu has these doubts. Its binding on SiO₂ has these doubts. ", "r²SCAN+rVV10": 0.09, "rev-vdW-DF2": 0.22, "optB88-vdW": 0.31, "HSE06-D3(BJ)": 0.12}, {"member": "Si(100)-(2×1), with one H on each dimer atom", "note": "Its binding on H-terminated Si has these doubts. Its binding on SiO₂ has these doubts. Our H-terminated Si(100) is taken to keep all its H, but a dimer's loss of H₂ costs only 2.2 eV on average in r²SCAN+rVV10. So a hot face has some bare dimers, whose reactions are left out, and can outweigh those that are given.", "r²SCAN+rVV10": 0.51, "rev-vdW-DF2": 0.41, "optB88-vdW": 0.54, "HSE06-D3(BJ)": 0.49, "ωB97M-V": 0.45}, {"member": "TiN(111), with a full layer of O in the places of the next N, and H on one O in three", "note": "Its binding on SiO₂ has these doubts. Our oxidised TiN ends in a closed, ordered layer, in which each O is bonded to three Ti, with no terminal OH or open Ti. In r²SCAN+rVV10 at 250 °C, eight inhibitors reacted 3 to 26 decades more slowly on it than on our amorphous TiO₂, so a real, disordered oxide on TiN may be far more reactive.", "r²SCAN+rVV10": 0.12, "rev-vdW-DF2": 0.14, "optB88-vdW": 0.24}, {"member": "amorphous MoO₃ with 4.1 OH per nm² (a model of molybdenum's native oxide)", "note": "Its binding on oxidised Mo has these doubts. In r²SCAN+rVV10 both the bound molecule and the face have gained spin, so an electron has probably moved between them, and the binding includes that. The bound molecule is an ion, with a Bader charge of +1.0 e and no bond to the face. D3's coefficients for Mo switch near these structures, by a step of about 0.18 eV for each such atom, so HSE06-D3(BJ)'s values are less sure. Its binding on SiO₂ has these doubts. ", "r²SCAN+rVV10": -0.87, "rev-vdW-DF2": -0.59, "optB88-vdW": -0.7, "HSE06-D3(BJ)": -1.02}, {"member": "amorphous Si₃N₄ with 4.3 NH₂ and 4.3 NH per nm²", "note": "Its binding on Si₃N₄ has these doubts. Its binding on SiO₂ has these doubts. ", "r²SCAN+rVV10": 0.17, "rev-vdW-DF2": 0.17, "optB88-vdW": 0.25, "HSE06-D3(BJ)": 0.17, "ωB97M-V": 0.11}, {"member": "amorphous WO₃ with 4.1 OH per nm² (a model of tungsten's native oxide)", "note": "Its binding on oxidised W has these doubts. D3's coefficients for W switch near these structures, by a step of about 0.13 eV for each such atom, so HSE06-D3(BJ)'s values are less sure. Its binding on SiO₂ has these doubts. ", "r²SCAN+rVV10": 0.09, "rev-vdW-DF2": 0.1, "optB88-vdW": 0.13, "HSE06-D3(BJ)": 0.27}, {"member": "bare C54-TiSi₂(001)", "note": "Its binding on TiSi₂(001) has these doubts. The bound molecule has a bond far longer than in the gas (Ru–C, by 90%), so it's only loosely called whole. Its binding, and the barriers that count from it, are those of a molecule that has already opened or partly come apart. Its binding on SiO₂ has these doubts. ", "r²SCAN+rVV10": -2.1, "rev-vdW-DF2": -2.01, "optB88-vdW": -1.81}, {"member": "bare Co(0001)", "note": "Its binding on Co(0001) has these doubts. The bound molecule comes within 1.9 Å of its periodic image, so its energy includes that contact. The bound molecule has a bond far longer than in the gas (Ru–C, by 141%), so it's only loosely called whole. Its binding, and the barriers that count from it, are those of a molecule that has already opened or partly come apart. Its binding on SiO₂ has these doubts. ", "r²SCAN+rVV10": -1.25, "rev-vdW-DF2": -0.97, "optB88-vdW": -0.62}, {"member": "bare Mo(110)", "note": "Its binding on Mo(110) has these doubts. The bound molecule comes within 2.9 Å of its periodic image, so its energy includes that contact. The bound molecule has a bond far longer than in the gas (Ru–C, by 68%), so it's only loosely called whole. Its binding, and the barriers that count from it, are those of a molecule that has already opened or partly come apart. Its binding on SiO₂ has these doubts. ", "r²SCAN+rVV10": -4.08, "rev-vdW-DF2": -3.73, "optB88-vdW": -3.26}, {"member": "bare Pt(111)", "note": "Its binding on Pt(111) has these doubts. The lowest pose, at -2.98 eV in r²SCAN+rVV10, has one of the molecule's own bonds open. It isn't taken as the bound molecule, as a reaction's path opens such a bond on its way. That can be easy, and a molecule that settles in that pose is held more firmly, and may face higher barriers, than is given. No result was reached for scission of its Ru–C₆H₆ bond, which might be fast. The program warned of the electronic state or energy of the bound molecule (unconfirmed nonmagnetic state). Its binding on SiO₂ has these doubts. ", "r²SCAN+rVV10": -0.76, "rev-vdW-DF2": -0.41, "optB88-vdW": -0.21}, {"member": "bare Ru(0001)", "note": "Its binding on Ru(0001) has these doubts. The bound molecule comes within 2.1 Å of its periodic image, so its energy includes that contact. The bound molecule has a bond far longer than in the gas (Ru–C, by 113%), so it's only loosely called whole. Its binding, and the barriers that count from it, are those of a molecule that has already opened or partly come apart. Its binding on SiO₂ has these doubts. ", "r²SCAN+rVV10": -2.94, "rev-vdW-DF2": -2.46, "optB88-vdW": -1.94}, {"member": "bare TiN(100)", "note": "Its binding on TiN(100) has these doubts. The bound molecule has a bond far longer than in the gas (Ru–C, by 78%), so it's only loosely called whole. Its binding, and the barriers that count from it, are those of a molecule that has already opened or partly come apart. Its binding on SiO₂ has these doubts. ", "r²SCAN+rVV10": -0.1, "rev-vdW-DF2": 0.06, "optB88-vdW": 0.13}, {"member": "bare cubic TaN(100), distorted", "note": "Its binding on TaN(100) has these doubts. The bound molecule comes within 2.9 Å of its periodic image, so its energy includes that contact. The bound molecule has a bond far longer than in the gas (Ru–C, by 127%), so it's only loosely called whole. Its binding, and the barriers that count from it, are those of a molecule that has already opened or partly come apart. The single point of the bound molecule has a force of 0.14 eV/Å, where the run that made its structure had 0.03. That run had no spin, and the single point has moments. Its binding on SiO₂ has these doubts. Our TaN(100) has only three planes, which may be too few. ", "r²SCAN+rVV10": -2.32, "rev-vdW-DF2": -1.75, "optB88-vdW": -1.64}, {"member": "wurtzite CoO(0001) with 5.7 bridging OH per nm² (a model of cobalt's native oxide)", "note": "Its binding on oxidised Co has these doubts. Its binding on SiO₂ has these doubts. On the cobalt oxide, rev-vdW-DF2 and optB88-vdW nearly close the slab's gap (to 0.1 and 0.2 eV, against 0.9 in r²SCAN+rVV10 and 2.6 in HSE06-D3(BJ)), so their values there deserve less trust. For two layers' loss by heat they put the products 0.4 to 1.1 eV (18 to 36%) below r²SCAN+rVV10's, where HSE06-D3(BJ) put them 0.3 eV above.", "r²SCAN+rVV10": 0.18, "rev-vdW-DF2": 0.28, "optB88-vdW": 0.36, "HSE06-D3(BJ)": 0.33}]}]}